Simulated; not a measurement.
{"subject": "A step of wet etching: the Si–H bond of Si(OSiH₃)₂(SiH₃)–H, attacked in water by F⁻, with 3 further water molecules", "context": "The cluster is a free molecule that stands for one site of silicon's native oxide, with no lattice to hold it. The etchant is met in ammonium fluoride and buffered HF. Clusters and etchants are crossed systematically, so this needn't be a workable etch, and one step's rate isn't a film's etch rate.", "cluster_smiles": "[SiH3]O[Si:1]([SiH3])(O[SiH3])[H:2]", "etchant_smiles": "[F-:3]", "numbered_atoms": "1 is the centre, 2 leaves it, and 3 or an atom like it attacks. Protons on N, O, S and halogens are free to move, so the names are of the starting forms.", "total_charge": -1, "method": {"search": "A learned potential (OrbMol-v2), with a correction for the solvent that we fitted to DFT, searched at random for the complexes, intermediates and saddles, with protons passing directly or by way of the other molecules. It kept only paths on which the named etchant breaks the named bond, though a water may bind the centre too, and which leave the cluster's other bonds whole. So an attack by another of the molecules, on another bond or on a capping group may be faster. Most of that search ran on a quicker network that we taught to copy the potential, which then refined the lowest. All structures are closed shells, so no path by way of radicals, or of the solid's own electrons and holes, was searched.", "structures_and_vibrations": "B3LYP-D4 in PySCF, in a C-PCM continuum of water with SMD's radii (but at least 2 Å for metals), then converged the lowest candidates, followed each saddle downhill to both its ends by relaxations in short steps, and gave the vibrations, by differences of its forces. Its basis is def2-SVP on H to F, and def2-TZVP on heavier atoms without the main groups' f functions, with diffuse functions on N, chalcogens and halogens. Every structure, vibration and energy here is from DFT or beyond. ", "energies": "Final energies are single points by PySCF, in the def2-TZVPD basis with density fitting, in SMD's continuum of water at 25 °C, with SMD18's radii for Br and I and at least 2 Å for each metal. Elements past Kr have def2's scalar-relativistic core potentials, and there is no other relativity, no spin–orbit coupling and no counterpoise correction. The second continuum is C-PCM, with 1.2 times the van der Waals radii (1.32 Å for H, and at least 2.4 Å for metals) and no surface tensions. The values in a vacuum are on the same structures. There most ions with two or more negative charges don't bind their last electrons, which only the basis holds in. CCSD(T) is a composite estimate of its basis limit in a vacuum, with ωB97M-V's solvation energy added: Hartree–Fock in quadruple zeta, MP2's correlation extrapolated from triple and quadruple zeta (both by PySCF), and Psi4's DLPNO-CCSD(T) less its local MP2 in triple zeta, with its normal cut-offs, but for a tight one on pairs and looser ones on triples. The bases are jun-cc-pV(n+d)Z for H, B to F and Al to Cl, cc-pwCVnZ for the d block, and aug-cc-pwCVnZ less its highest diffuse shell for the heavier p block, with core potentials from Cu on. The d block's outer cores and the heavier p block's d shells are correlated, and other cores are frozen. On 14 small reactions of ours, the local approximation was 0.014 eV (0.6% of their mean size) from canonical CCSD(T) on average, and at most 0.04 eV (3%), and bound every complex a little too weakly.", "charges_and_bond_orders": "Charges, Wiberg's bond orders (both in intrinsic atomic orbitals) and frontier levels are ωB97M-V's in SMD. Atoms are numbered by their lines in that point's own structure, and angles are in degrees.", "free_energies": "A free energy adds to each method's energy the zero-point and thermal terms of a rigid rotor and harmonic oscillator, with Grimme's free-rotor entropy for soft modes, at 1 mol/L. Each state is the lowest arrangement that was found for it, with no symmetry number or entropy of conformers, so values are for one bond. Changes of conformer and of hydrogen bonds, the moves of protons away from an intermediate's centre or within the reactants' and products' complexes, and a metal's uptake of water are all taken to be fast.", "barriers_and_rates": "The barrier is the largest rise in free energy along the path, from the separate reactants, their complex, or any intermediate that is reached before that rise's top. B3LYP-D4, with estimated thermal terms, judges which minima off the path are so reached. But where such a minimum seemed deep enough to raise the barrier, and its way in lay within about 30 kJ/mol of that top, ωB97M-V at 25 °C settles it for all methods. Every method's barrier is along the path that is lowest by ωB97M-V, which needn't be its own lowest. Rates are Eyring's, with no tunnelling or recrossing. The continuum is that of pure water at 25 °C at every temperature, which is a rough stand-in for a hot or concentrated bath, and its own entropy is counted in the energy. Bringing molecules together costs a gas's entropy here, so a barrier from the separate reactants probably grows too fast with temperature, by roughly 15 kJ/mol in 100 K, and these rates give no reliable activation energy."}, "known_errors": "These calculations missed their check against measurements, in every method. On 31 measured rates of molecules in water, ωB97M-V's barriers are 13 kJ/mol (17%) off on average, which is over a hundredfold in rate. It orders 49 of 53 clearly different pairs of molecules' rates rightly, but its differences are about as far off as the measured ones are large. Against 19 etch rates of Si, Ge and their compounds, each taken as one site's barrier, it's 27 kJ/mol (30%) off, and orders only 16 of 21 clear pairs rightly, so it doesn't predict selectivities. Its 22 activation energies are 30 kJ/mol (51%) too low on average. No molecule tested an oxidation, fluoride's attack on Si, or any bond of Si or Ge but Si–O, and nothing tested HfO₂, ZrO₂, a low-k film or any III–V compound but AlN. For Si–Si and Si–H bonds, ωB97M-V's barriers are 4 kJ/mol (5%) off on average against five etch rates of silicon, in baths with no oxidant. In our own tests, three new searches in place of the one, with an earlier and less thorough way of following them up, moved 102 barriers by 4 kJ/mol (6%) on average, 13 of them by over 10, and by at most 26. Converging and vibrating the structures again in a triple-zeta basis on every atom moved 21 smaller cases' barriers by 1.2 kJ/mol (1.4%) on average, and by at most 4. The forces leave out the grid's response. Adding it, on a finer grid, moved 34 structures' free energies by 0.3 kJ/mol on average (0.4% of a typical barrier), and by at most 3.", "separate_reactants": {"about": "The zero of every level is the cluster alone at 1 mol/L, and the etchant together with its waters at 1 mol/L, each in the continuum.", "cluster": {"centre": "Si3", "centre's_charge": 1.24, "centre's_neighbours": [{"atoms": "Si3–H10", "group": "H, which leaves", "length_ang": 1.479, "bond_order": 0.88, "charge": -0.18}, {"atoms": "Si3–O2", "group": "O(Si)", "length_ang": 1.641, "bond_order": 0.73, "charge": -1.01, "hydrogen_bonds_accepted": 0, "angle_from_the_leaving_atom": 107}, {"atoms": "Si3–Si4", "group": "SiH₃", "length_ang": 2.351, "bond_order": 0.93, "charge": 0.31, "angle_from_the_leaving_atom": 114}, {"atoms": "Si3–O5", "group": "O(Si)", "length_ang": 1.641, "bond_order": 0.73, "charge": -1.01, "hydrogen_bonds_accepted": 0, "angle_from_the_leaving_atom": 107}], "highest_filled_eV": -9.711, "lowest_empty_eV": 0.897}, "etchant_with_its_waters": {"molecules": "F⁻ + 3 H₂O", "highest_filled_eV": -11.043, "imaginary_modes_counted_as_real_per_cm": ["44i"]}}, "mechanism": "associative: the centre takes a new group, and the bond breaks afterwards", "lowest_path_found": [{"point": "the reactants' complex", "molecules": "Si₄H₁₀O₂ + F⁻ + 3 H₂O", "free_energy_at_25_C_kJ_per_mol": {"ωB97M-V": 22.6, "PBE0-D3(BJ)": 31.2, "r²SCAN-D4": 22.9, "LC-ωPBE-D3(BJ)": 29.5, "CCSD(T)": 29.1, "ωB97M-V in C-PCM": 30.1}, "energy_without_thermal_terms_by_ωB97M-V_kJ_per_mol": -44.8, "centre": "Si3", "centre's_charge": 1.22, "centre's_neighbours": [{"atoms": "Si3–H7", "group": "H, which leaves", "length_ang": 1.474, "bond_order": 0.88, "charge": -0.18}, {"atoms": "Si3–O2", "group": "O(Si)", "length_ang": 1.669, "bond_order": 0.68, "charge": -1.02, "hydrogen_bonds_accepted": 0, "angle_from_the_leaving_atom": 103}, {"atoms": "Si3–Si4", "group": "SiH₃", "length_ang": 2.342, "bond_order": 0.93, "charge": 0.33, "angle_from_the_leaving_atom": 117}, {"atoms": "Si3–O5", "group": "O(Si)", "length_ang": 1.651, "bond_order": 0.71, "charge": -1.01, "hydrogen_bonds_accepted": 0, "angle_from_the_leaving_atom": 112}]}, {"point": "held point 1", "what": "No lower saddle was found for this part, in which Si3–F8 forms. In its place this is the structure relaxed with Si3–F8 held apart, from which DFT falls to the bonded side when it's let go.", "force_left_on_that_bond_eV_per_ang": 0.05, "free_energy_at_25_C_kJ_per_mol": {"ωB97M-V": 52.0, "PBE0-D3(BJ)": 56.5, "r²SCAN-D4": 48.3, "LC-ωPBE-D3(BJ)": 58.1, "CCSD(T)": 57.7, "ωB97M-V in C-PCM": 50.7}, "energy_without_thermal_terms_by_ωB97M-V_kJ_per_mol": -18.9, "centre": "Si3", "centre's_charge": 1.23, "centre's_neighbours": [{"atoms": "Si3–H7", "group": "H, which leaves", "length_ang": 1.48, "bond_order": 0.88, "charge": -0.18}, {"atoms": "Si3–O2", "group": "O(Si)", "length_ang": 1.651, "bond_order": 0.71, "charge": -1.01, "hydrogen_bonds_accepted": 0, "angle_from_the_leaving_atom": 106}, {"atoms": "Si3–Si4", "group": "SiH₃", "length_ang": 2.351, "bond_order": 0.93, "charge": 0.32, "angle_from_the_leaving_atom": 114}, {"atoms": "Si3–O5", "group": "O(Si)", "length_ang": 1.637, "bond_order": 0.74, "charge": -1.01, "hydrogen_bonds_accepted": 0, "angle_from_the_leaving_atom": 107}, {"atoms": "Si3–F8", "group": "F", "length_ang": 3.678, "bond_order": 0, "charge": -0.71, "hydrogen_bonds_accepted": 2, "angle_from_the_leaving_atom": 112}]}, {"point": "intermediate 1", "what": "an adduct", "molecules": "Si₄H₁₀O₂F⁻ + 3 H₂O", "free_energy_at_25_C_kJ_per_mol": {"ωB97M-V": 19.8, "PBE0-D3(BJ)": 29.0, "r²SCAN-D4": 20.1, "LC-ωPBE-D3(BJ)": 30.2, "CCSD(T)": 27.7, "ωB97M-V in C-PCM": 15.0}, "energy_without_thermal_terms_by_ωB97M-V_kJ_per_mol": -55.7, "centre": "Si3", "centre's_charge": 1.25, "centre's_neighbours": [{"atoms": "Si3–H7", "group": "H, which leaves", "length_ang": 1.484, "bond_order": 0.85, "charge": -0.21}, {"atoms": "Si3–O2", "group": "O(Si)", "length_ang": 1.682, "bond_order": 0.67, "charge": -1.0, "hydrogen_bonds_accepted": 0, "angle_from_the_leaving_atom": 118}, {"atoms": "Si3–Si4", "group": "SiH₃", "length_ang": 2.355, "bond_order": 0.9, "charge": 0.28, "angle_from_the_leaving_atom": 125}, {"atoms": "Si3–O5", "group": "O(Si)", "length_ang": 1.795, "bond_order": 0.5, "charge": -1.02, "hydrogen_bonds_accepted": 1, "angle_from_the_leaving_atom": 91}, {"atoms": "Si3–F8", "group": "F", "length_ang": 1.822, "bond_order": 0.39, "charge": -0.65, "hydrogen_bonds_accepted": 1, "angle_from_the_leaving_atom": 87}]}, {"point": "saddle 1", "what": "Between the two ends of its descents, Si3–H7 breaks and H25 moves from O11 to H7.", "unstable_mode_per_cm": "656i", "that_mode_mostly_changes": ["O11–H25", "H7–H25"], "free_energy_at_25_C_kJ_per_mol": {"ωB97M-V": 71.4, "PBE0-D3(BJ)": 65.1, "r²SCAN-D4": 52.4, "LC-ωPBE-D3(BJ)": 77.0, "CCSD(T)": 83.2, "ωB97M-V in C-PCM": 73.3}, "energy_without_thermal_terms_by_ωB97M-V_kJ_per_mol": 10.2, "centre": "Si3", "centre's_charge": 1.52, "centre's_neighbours": [{"atoms": "Si3–H7", "group": "H₂, which leaves", "length_ang": 2.166, "bond_order": 0.14, "charge": -0.32}, {"atoms": "Si3–O2", "group": "O(Si)", "length_ang": 1.642, "bond_order": 0.72, "charge": -1.01, "hydrogen_bonds_accepted": 0, "angle_from_the_leaving_atom": 82}, {"atoms": "Si3–Si4", "group": "SiH₃", "length_ang": 2.32, "bond_order": 0.91, "charge": 0.32, "angle_from_the_leaving_atom": 71}, {"atoms": "Si3–O5", "group": "O(Si)", "length_ang": 1.642, "bond_order": 0.72, "charge": -1.01, "hydrogen_bonds_accepted": 0, "angle_from_the_leaving_atom": 82}, {"atoms": "Si3–F8", "group": "F", "length_ang": 1.646, "bond_order": 0.57, "charge": -0.61, "hydrogen_bonds_accepted": 0, "angle_from_the_leaving_atom": 177}], "other_changing_bonds": [{"atoms": "H7–H25", "length_ang": 0.996, "bond_order": 0.48}, {"atoms": "O11–H25", "length_ang": 1.263, "bond_order": 0.39}]}, {"point": "the products' complex", "molecules": "Si₄H₁₀O₃F⁻ + H₂ + 2 H₂O", "free_energy_at_25_C_kJ_per_mol": {"ωB97M-V": -65.8, "PBE0-D3(BJ)": -47.3, "r²SCAN-D4": -68.6, "LC-ωPBE-D3(BJ)": -51.2, "CCSD(T)": -58.8, "ωB97M-V in C-PCM": -73.6}, "energy_without_thermal_terms_by_ωB97M-V_kJ_per_mol": -124.1, "centre": "Si3", "centre's_charge": 1.55, "centre's_neighbours": [{"atoms": "Si3–H7", "group": "H₂, which leaves", "length_ang": 4.212, "bond_order": 0, "charge": -0.0}, {"atoms": "Si3–O2", "group": "O(Si)", "length_ang": 1.681, "bond_order": 0.66, "charge": -1.01, "hydrogen_bonds_accepted": 0}, {"atoms": "Si3–Si4", "group": "SiH₃", "length_ang": 2.349, "bond_order": 0.87, "charge": 0.27}, {"atoms": "Si3–O5", "group": "O(Si)", "length_ang": 1.758, "bond_order": 0.53, "charge": -1.02, "hydrogen_bonds_accepted": 1}, {"atoms": "Si3–F8", "group": "F", "length_ang": 1.798, "bond_order": 0.42, "charge": -0.66, "hydrogen_bonds_accepted": 0}, {"atoms": "Si3–O9", "group": "OH", "length_ang": 1.696, "bond_order": 0.68, "charge": -0.87, "hydrogen_bonds_accepted": 1}], "imaginary_modes_counted_as_real_per_cm": ["8i"]}], "barrier": {"at_25_C_kJ_per_mol": {"ωB97M-V": 71.4, "PBE0-D3(BJ)": 65.1, "r²SCAN-D4": 52.4, "LC-ωPBE-D3(BJ)": 77.0, "CCSD(T)": 83.2, "ωB97M-V in C-PCM": 73.3}, "range_over_the_methods_kJ_per_mol": 30.8, "that_range_as_percent_of_ωB97M-V's_barrier": 43, "by_ωB97M-V_it_runs": "from the separate reactants to saddle 1", "its_parts_by_ωB97M-V_kJ_per_mol": {"energy_in_a_vacuum": -57.8, "the_continuum": 68.0, "zero_point_energy": -3.3, "thermal_enthalpy": -4.3, "minus_T_times_entropy": 68.7}, "the_same_rise_by_the_structures'_B3LYP-D4_kJ_per_mol": 95.0}, "rates": [{"celsius": 25, "barrier_by_ωB97M-V_kJ_per_mol": 71.4, "log10_of_the_rate_per_second_with_1_mol_per_L_of_etchant": {"ωB97M-V": 0.3, "PBE0-D3(BJ)": 1.4, "r²SCAN-D4": 3.6, "LC-ωPBE-D3(BJ)": -0.7, "CCSD(T)": -1.8, "ωB97M-V in C-PCM": -0.1}, "log10_of_the_dilute_rate_constant_from_the_separate_reactants_by_ωB97M-V_L_per_mol_s": 0.3}, {"celsius": 80, "barrier_by_ωB97M-V_kJ_per_mol": 83.2, "log10_of_the_rate_per_second_with_1_mol_per_L_of_etchant": {"ωB97M-V": 0.6, "PBE0-D3(BJ)": 1.5, "r²SCAN-D4": 3.4, "LC-ωPBE-D3(BJ)": -0.3, "CCSD(T)": -1.2, "ωB97M-V in C-PCM": 0.3}}], "net_reaction": {"about": "That bond's reaction with the neutral reagent, between separate molecules in the continuum with no explicit water, each at 1 mol/L but for water, which is pure. Against eight measured equilibria, ωB97M-V's net reactions are 28 kJ/mol (109%) too favourable for the four in which HF replaces a borate's OH, and 6 (47%) off on average for the rest. Against the NBS tables (Wagman et al., J. Phys. Chem. Ref. Data 11, Suppl. 2, 1982), ωB97M-V in SMD hydrates a lone HF 14 kJ/mol (43%) too weakly, and a water 4 kJ/mol (16%) too strongly, which by itself makes the side with HF too high.", "smiles": "F + [SiH3]O[SiH]([SiH3])O[SiH3] >> F[Si]([SiH3])(O[SiH3])O[SiH3] + [H][H]", "free_energy_at_25_C_kJ_per_mol": {"ωB97M-V": -127.2, "PBE0-D3(BJ)": -116.8, "r²SCAN-D4": -133.7, "LC-ωPBE-D3(BJ)": -121.0, "CCSD(T)": -125.7, "ωB97M-V in C-PCM": -131.8}, "energy_without_thermal_terms_by_ωB97M-V_kJ_per_mol": -124.0}, "other_saddles_or_held_points": {"about": "These are the structures' own B3LYP-D4 energies, with no thermal terms, above the reactants' complex. None is on the paths above.", "list": [{"between": ["intermediate 1", "an intermediate with the bond broken and a new group on the centre"], "is_a_saddle": false, "energy_kJ_per_mol": 67.2, "changing_bonds_ang": ["Si–H 3.02"]}, {"between": ["the products' complex", "an intermediate with the bond broken and a new group on the centre"], "is_a_saddle": true, "energy_kJ_per_mol": 81.4, "changing_bonds_ang": ["H–H 1.07", "O–H 1.19"]}]}, "starts_in_the_search": 8899, "series": ["Si–H, with SiH₃ or OSiH₃ on the centre, in which what changes is the number of OSiH₃ groups on the centre", "Si(OSiH₃)₂(SiH₃)–H with each etchant"], "structures_ang": {"the separate cluster": ["Si -0.130 -2.521 0.706", "O -0.187 -1.541 -0.617", "Si -0.222 -0.019 -1.230", "Si -2.047 1.151 -0.322", "O 1.175 0.759 -0.861", "Si 2.127 1.476 0.278", "H 1.213 -2.439 1.330", "H -1.158 -2.097 1.688", "H -0.397 -3.907 0.261", "H -0.267 -0.149 -2.703", "H -3.322 0.463 -0.657", "H -2.097 2.537 -0.858", "H -1.918 1.218 1.158", "H 3.106 2.340 -0.419", "H 1.288 2.294 1.187", "H 2.836 0.436 1.060"], "the reactants' complex": ["Si -0.748 -3.177 -2.479", "O -0.117 -1.668 -2.313", "Si 0.034 -0.494 -1.136", "Si 1.793 -1.161 0.260", "O -1.429 -0.531 -0.371", "Si -2.180 -0.144 1.040", "H 0.220 0.738 -1.923", "F 0.415 1.390 0.582", "O -1.022 3.377 -0.371", "O 2.513 2.708 -0.318", "O 0.697 1.590 3.167", "H -0.461 -3.997 -1.274", "H -0.127 -3.810 -3.666", "H -2.218 -3.108 -2.672", "H 1.367 -1.249 1.680", "H 2.286 -2.515 -0.131", "H 2.953 -0.236 0.165", "H -3.429 -0.946 1.085", "H -1.349 -0.497 2.213", "H -2.543 1.291 1.089", "H -1.936 3.220 -0.091", "H -0.513 2.611 0.001", "H 1.742 2.185 0.023", "H 3.257 2.090 -0.285", "H 0.216 0.837 3.540", "H 0.579 1.495 2.184"], "held point 1": ["Si 2.433 3.544 -0.478", "O 2.109 2.370 0.631", "Si 1.335 0.930 0.861", "Si -0.978 1.342 0.779", "O 1.846 -0.124 -0.283", "Si 1.745 -0.624 -1.851", "H 1.797 0.419 2.171", "F -0.914 -1.449 -0.815", "O -3.425 -1.532 -0.497", "O -0.154 -2.346 1.432", "O -2.884 -2.659 2.029", "H 3.514 4.400 0.059", "H 1.217 4.358 -0.719", "H 2.866 2.924 -1.755", "H -1.782 0.291 1.444", "H -1.450 1.551 -0.613", "H -1.214 2.615 1.521", "H 1.588 -2.091 -1.915", "H 3.044 -0.276 -2.487", "H 0.679 0.087 -2.590", "H -3.776 -2.171 -1.134", "H -2.428 -1.493 -0.676", "H 0.339 -3.162 1.265", "H -0.400 -1.991 0.517", "H -3.200 -2.292 1.173", "H -1.905 -2.619 1.932"], "intermediate 1": ["Si 3.207 -1.733 -0.232", "O 1.774 -1.106 -0.731", "Si 0.631 -0.077 -0.051", "Si -0.919 -1.036 1.440", "O -0.525 -0.339 -1.399", "Si -0.599 -1.496 -2.554", "H 0.714 1.368 -0.381", "F 1.761 0.278 1.333", "O -2.361 1.634 -1.124", "O 0.445 2.199 2.850", "O -1.637 3.032 1.152", "H 3.072 -2.465 1.053", "H 4.253 -0.690 -0.088", "H 3.644 -2.693 -1.276", "H -2.161 -0.214 1.534", "H -0.445 -1.250 2.838", "H -1.353 -2.370 0.927", "H 0.473 -1.350 -3.574", "H -1.909 -1.366 -3.246", "H -0.512 -2.868 -1.987", "H 0.975 1.542 2.357", "H -3.219 1.214 -0.960", "H -0.265 2.471 2.226", "H -1.873 2.514 0.342", "H -1.438 3.922 0.826", "H -1.733 0.880 -1.274"], "saddle 1": ["Si -2.336 0.620 0.814", "O -1.259 1.870 0.955", "Si 0.326 2.134 0.617", "Si 0.961 2.050 -1.614", "O 1.345 1.467 1.718", "Si 1.933 -0.039 2.070", "H 0.216 0.084 -0.075", "F 0.443 3.717 1.054", "O -0.607 -3.401 1.149", "O -1.275 -1.349 -3.193", "O 0.145 -1.975 -1.000", "H -1.910 -0.542 1.624", "H -3.624 1.136 1.338", "H -2.514 0.222 -0.600", "H 1.344 3.376 -2.185", "H -0.172 1.524 -2.417", "H 2.126 1.142 -1.757", "H 0.839 -0.964 2.443", "H 2.837 0.140 3.231", "H 2.707 -0.594 0.936", "H -0.526 -2.767 1.877", "H 1.070 -2.158 -1.226", "H -1.217 -0.383 -3.233", "H -0.733 -1.594 -2.390", "H 0.195 -0.826 -0.479", "H -0.314 -2.887 0.344"], "the products' complex": ["Si 1.759 -2.614 -1.803", "O 1.050 -1.602 -0.722", "Si 0.490 -0.019 -0.787", "Si 2.002 1.771 -0.617", "O 0.093 -0.031 0.926", "Si 0.242 -1.227 2.033", "H -2.957 -0.296 1.618", "F 0.864 0.023 -2.545", "O -1.143 0.204 -1.185", "O -0.843 2.419 1.802", "O -2.870 2.053 -0.137", "H 0.853 -2.956 -2.928", "H 2.083 -3.865 -1.070", "H 3.020 -2.051 -2.347", "H 1.501 2.977 -1.342", "H 3.306 1.424 -1.257", "H 2.321 2.215 0.770", "H -0.259 -0.694 3.327", "H -0.557 -2.435 1.700", "H 1.656 -1.643 2.234", "H -0.441 1.553 1.562", "H -1.274 0.261 -2.144", "H -3.385 -0.837 1.938", "H -1.625 2.451 1.211", "H -2.278 1.350 -0.503", "H -3.608 1.570 0.264"]}, "run_times": ["search by a learned potential (OrbMol-v2) plus a model of solvation (26 atoms): 747 s on 32 vCPUs (AMD EPYC).", "convergence of saddles, with the descents to their ends, by B3LYP-D4 in C-PCM water, in PySCF, 4 runs (26 atoms): 727 to 1,105 s each on 8 vCPUs (AMD EPYC, Intel Xeon).", "relaxation of the lowest candidates by B3LYP-D4 in C-PCM water, in PySCF, 4 runs (16 to 26 atoms): 257 to 834 s each on 8 vCPUs (AMD EPYC, Intel Xeon).", "vibrations by B3LYP-D4 in C-PCM water, in PySCF, 7 runs (16 to 26 atoms): 166 to 994 s each on 16 vCPUs (AMD EPYC).", "search by a learned potential (OrbMol-v2) plus a model of solvation, 3 runs (10 to 16 atoms): 107 to 170 s each on 16 vCPUs (AMD EPYC, Intel Xeon).", "relaxation of the lowest candidates by B3LYP-D4 in C-PCM water, in PySCF, 4 runs (2 to 16 atoms): 12 to 212 s each on 4 vCPUs (AMD EPYC, Intel Xeon).", "vibrations by B3LYP-D4 in C-PCM water, in PySCF, 3 runs (2 to 10 atoms): 4 to 75 s each on 4 vCPUs (AMD EPYC, Intel Xeon).", "search by a learned potential (OrbMol-v2) plus a model of solvation, 2 runs (2 atoms): 11 to 13 s each on 4 vCPUs (AMD EPYC).", "def2-TZVPD single points in PySCF, in four functionals in SMD water, and in ωB97M-V also in C-PCM and a vacuum, 10 runs (2 to 26 atoms): 5 to 1,179 s each on 4 vCPUs (AMD EPYC, Intel Xeon)."]}